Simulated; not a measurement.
{"formula": "Zr3Ru", "space_group": "Cmcm", "property": "Bader charges", "method": {"name": "r²SCAN, with Bader's analysis of the density", "program": "our DFT code", "known_error": "In our tests on over 100 crystals, our DFT code's and VASP's mean charges of an element differed by 0.01 e in the median, and by about 0.3 e at most, in perchlorates, where our DFT code's match a calculation with all the electrons."}, "notes": ["Sites are numbered by element in the order of the structure's list, and are given only where an element's atoms differ by 0.05 e or more.", "A Bader charge is not an oxidation state: in a salt it's usually smaller, and in an alloy it also counts how the atoms share the space.", "Our own script averages the atoms' charges, and gives any maximum of the density on a bond between two like atoms of a non-metal or metalloid to those atoms.", "Electrons between the atoms, as in an electride, count as an atom's unless the density has a maximum there."], "caution": "The crystal's structure or ground state is in some doubt; see the notes after the results.", "structure": {"cell": {"a": 3.293, "b": 11.061, "c": 9.218}, "sites": [["Zr", "4c", 0, 0.0746, 0.25], ["Zr", "8f", 0, 0.3657, 0.0537], ["Ru", "4c", 0, 0.7689, 0.25]], "relaxed_in": "r²SCAN", "starting_structure": "a calculated one from the Alexandria database"}, "values": {"mean_charges_e": {"Zr": 0.76, "Ru": -2.27}, "charges_of_unlike_sites_e": {"Zr1": 0.82, "Zr2": 0.73}, "mean_basin_volumes_Å3": {"Zr": 19.3, "Ru": 25.9}}, "ground_state": {"method": "r²SCAN", "program": "our DFT code", "energy_above_hull_meV_per_atom": 78, "magnetic_order": "none"}, "notes_on_the_results": {"notes": ["The remaining notes are on the crystal's structure and ground state.", "Another structure of this formula, one from Alexandria in space group P4/mmm, lies 35 meV per atom below the crystal."]}, "run_times": {"this_property": ["Our DFT code, r²SCAN single point with Bader charges (8 atoms, 576 k-points): 44 s on 4 vCPUs (Intel Xeon)."]}}